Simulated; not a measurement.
{"step": "Rh(hfac)(CO)* → Rh(CO)* + hfac*", "abbreviations": {"hfac": "hexafluoroacetylacetonate, C5HO2F6"}, "face": "Rh(100)", "about": "Part of a network of reactions for the thermal atomic layer deposition of Rh on itself. The slab was cut from the crystal at rev-vdW-DF2's lattice (a = 3.811 Å), and is 7.6 Å thick, with its lowest 60% of atoms held. In rev-vdW-DF2 its surface energy is 14% above that of the lowest face that was tried, (111). In rev-vdW-DF2's tests of this slab with Cl, CO and an adatom, a finer k-mesh than the energies' moved an energy of adsorption by up to 0.01 eV (0.6%), a wider cell (where the site was the same) by 0.007 eV (0.4%), and more held layers by 0.02 eV (1.1%), where the percentages are of those energies' mean size.", "method": "Plane-wave PAW DFT in our DFT code. rev-vdW-DF2 made the structures and vibrations, from starts that learned potentials proposed, and r²SCAN+rVV10, optB88-vdW and RPBE are single points on those structures. optB88-vdW is close kin to rev-vdW-DF2, so their agreement shows little, and RPBE has no dispersion, so it binds large fragments too weakly. A star marks what is adsorbed. Each fragment is alone in its cell on a clean face, where a film that grows is crowded and rough. Energies are electronic, with no zero-point energy unless they say so. The slab is Rh125, with its lowest 75 atoms held, in a cell of 1.82 nm² by 25 Å, with a dipole correction. Its k-mesh is 2×2 shifted for structures and 3×3 shifted for energies, which are extrapolated from a Gaussian smearing of 0.2 eV. Each energy had a search for lower electronic states. rev-vdW-DF2's also tested for a magnet, and the other methods have spin only where it found one. Wavenumbers are with the slab held still, so by the reduced mass the stretch of a bond to one of its atoms is too low, by up to about half where that atom is much the lighter. Reactants and products are each at their lowest found, and apart, from runs that aren't among those timed here. Atoms count as bonded within 1.22 times the sum of their covalent radii plus 0.1 Å, and hollows of different stacking aren't told apart.", "search": "The learned potential PET-MAD began 32 scans, and refined the lowest, which it also tried at 24 other places. Another learned potential climbed from 32 copies of the lowest tops. DFT tried 3 of the lowest paths, and a lower one may exist. Moves between sites and conformers are taken to be faster than the step. One calculator jumped between all these structures, which is the likely cause of any warning on its trajectory's energy.", "known_errors": ["Against 15 barriers of small molecules on Ru, Rh, Ir and NiAl, derived from measurements (three are those of functionals that match molecular beams, one of them RPBE), the mean absolute error was 0.41 eV (46% of the mean size) in rev-vdW-DF2, 0.50 (55%) in r²SCAN+rVV10, 0.35 (39%) in optB88-vdW and 0.16 (18%) in RPBE. On average rev-vdW-DF2 put the 7 from the gas 0.56 eV (77%) too low, the 5 splittings on the surface 0.29 eV (31%) too low and the 3 recombinations 0.28 eV (22%) too high. In rev-vdW-DF2, 29 differences between them of over 0.2 eV (0.87 on average) were 58% off, and 86% had the right sign. So rev-vdW-DF2 missed our pass mark (0.2 eV and 25%, with differences under 50% off and 85% right in sign). RPBE met it. Trends between faces are barely tested. No measured case had a halogen, a precursor or a large ligand, or was on Mo or a silicide.", "In all 26 whole reactions that were checked against tabulated enthalpies (of metal halides, carbonyls and RuO₄), all four methods put the way from the gaseous precursor to the film too far uphill, by a mean 1.6 to 1.9 eV a molecule (47% to 57% of the mean size). Their spread doesn't show this error, and how it's shared among the steps is unknown.", "A random 162 steps were searched again on PET-MAD alone, about three times as hard and from another seed. In rev-vdW-DF2 its top was over 0.1 eV lower (about 14% of a typical barrier) in 24, and that much higher in 11. Only 10 of the lower ones were converged saddles that lead to the products, and those were at most 0.5 eV lower.", "As a test of the program alone, VASP made r²SCAN+rVV10 single points on the same structures for 1099 steps of smaller fragments without spin. Its barriers differed from our DFT code's by a mean 0.004 eV (0.6% of their mean size), and by at most 0.03."], "outcome": "The top is a saddle that was converged on DFT's forces, with a negative curvature along its mode. DFT relaxations from its two sides gave the structures before and after it. Those could stop at 0.05 eV/Å, so either may be a shelf and no true minimum.", "top_above_the_reactants_eV": {"rev-vdW-DF2": 1.2, "r²SCAN+rVV10": 1.27, "optB88-vdW": 1.17, "RPBE": 1.03, "range": "0.24 eV, 21% of their mean size (0.10 eV without RPBE)"}, "reaction_energy_eV": {"rev-vdW-DF2": 0.32, "r²SCAN+rVV10": 0.34, "optB88-vdW": 0.35, "RPBE": 0.27, "range": "0.08 eV, 25% of their mean size (0.03 eV without RPBE)", "signs": "agree"}, "rates": {"about": "By transition-state theory, at kT/h over the highest in free energy of the top and the two sides, with no tunnelling, diffusion or count of equivalent paths. Where two fragments meet, a constant is per site, and is to be multiplied by both coverages. The adsorbate's atoms vibrate harmonically on a rigid slab, with imaginary modes and those under 50 cm⁻¹ raised to that, which understates the entropy of what is loosely bound.", "°C": [200, 300, 400], "forward": {"rev-vdW-DF2_zero_point_change_to_the_top_eV": -0.01, "rev-vdW-DF2_prefactor_over_the_top_at_300_°C_per_s": "4.7e+12", "log10_rate_constant_per_s": {"rev-vdW-DF2": [0.0, 2.2, 3.8], "r²SCAN+rVV10": [-0.8, 1.6, 3.3], "optB88-vdW": [0.4, 2.5, 4.0], "RPBE": [1.8, 3.7, 5.1], "range": [2.6, 2.1, 1.8], "range_without_RPBE": [1.2, 0.9, 0.7]}}, "backward": {"rev-vdW-DF2_zero_point_change_to_the_top_eV": 0.01, "rev-vdW-DF2_prefactor_over_the_top_at_300_°C_per_s": "4.9e+12", "log10_rate_constant_per_s": {"rev-vdW-DF2": [3.2, 4.9, 6.0], "r²SCAN+rVV10": [2.7, 4.4, 5.7], "optB88-vdW": [4.0, 5.5, 6.6], "RPBE": [4.5, 5.9, 6.9], "range": [1.8, 1.5, 1.2], "range_without_RPBE": [1.3, 1.1, 0.9]}}}, "in_rev-vdW-DF2": {"apart": {"Rh(hfac)(CO)*": "Rh to 4 Rh; C to 1 Rh (×3); O to 1 Rh (×2); C to 2 Rh", "Rh(CO)*": "Rh to 4 Rh; C to 2 Rh", "hfac*": "O to 1 Rh (×2); C to 1 Rh (×2); C to 2 Rh"}, "along_the_path": {"before": {"eV_against_the_top_on_the_structures_mesh": -1.12, "parting_Rh1–O9_Å": 2.17, "bonded": "Rh to 4 Rh; C to 1 Rh (×3); O to 1 Rh (×2); C to 2 Rh"}, "top": {"eV_against_the_top_on_the_structures_mesh": 0.0, "parting_Rh1–O9_Å": 3.46, "bonded": "Rh to 2 Rh; C to 1 Rh (×3); O to 1 Rh (×2); C to 2 Rh"}, "after": {"eV_against_the_top_on_the_structures_mesh": -0.85, "parting_Rh1–O9_Å": 4.8, "bonded": "Rh to 4 Rh; C to 1 Rh (×3); O to 1 Rh (×2); C to 2 Rh"}}, "at_the_top": {"bonds_to_the_slab_Å": {"Rh1–Rh(s)": [2.42, 2.64], "C2–Rh(s)": [1.99], "O4–Rh(s)": [2.02], "C5–Rh(s)": [2.13], "C6–Rh(s)": [2.35, 2.35], "C8–Rh(s)": [2.12], "O9–Rh(s)": [2.02]}, "own_bonds_Å": {"Rh1–C2": 1.92, "C2–O3": 1.19, "O4–C5": 1.33, "C5–C6": 1.47, "C6–C8": 1.47, "C8–O9": 1.33, "C8–C10": 1.54, "C10–F11": 1.35, "C10–F12": 1.36, "C10–F13": 1.36, "C5–C14": 1.54, "C14–F15": 1.36, "C14–F16": 1.35, "C14–F17": 1.36}, "bader_charge_e": -1.13, "bader_charges_e": {"Rh1": 0.21, "C2": 0.8, "O3": -1.08, "O4": -0.97, "C5": 0.62, "C6": -0.13, "C8": 0.62, "O9": -0.98, "C10": 1.74, "F11": -0.61, "F12": -0.64, "F13": -0.64, "C14": 1.74, "F15": -0.64, "F16": -0.61, "F17": -0.64}, "work_function_eV": {"clean": 5.37, "with_it": 5.58}, "d_band_centre_of_the_bonded_atoms_when_clean_eV": -1.69, "largest_move_of_a_slab_atom_Å": 0.12, "wavenumbers_cm-1": "61i 17 44 53 57 60 64 71 89 94 148 161 185 196 209 222 234 297 304 338 362 375 377 380 457 459 493 493 508 545 563 601 642 684 718 764 798 895 973 1024 1060 1073 1085 1094 1159 1195 1227 1231 1350 1764 3078", "structure_Å": "Rh1 0.00 0.00 2.11; C2 0.52 -1.84 2.02; O3 0.82 -2.63 2.85; O4 -3.26 -1.67 2.01; C5 -4.58 -1.56 2.07; C6 -5.28 -0.27 1.99; H7 -6.28 -0.27 2.42; C8 -4.59 1.03 2.07; O9 -3.26 1.14 2.02; C10 -5.20 2.03 3.07; F11 -4.78 1.74 4.32; F12 -4.82 3.30 2.80; F13 -6.56 2.00 3.08; C14 -5.19 -2.57 3.06; F15 -4.80 -3.84 2.79; F16 -4.77 -2.28 4.32; F17 -6.54 -2.55 3.07; Rh(s) 0.06 -1.70 0.09; Rh(s) 0.05 1.14 -0.03; Rh(s) -2.66 -1.65 0.08; Rh(s) -5.38 -1.65 0.10; Rh(s) -5.38 1.11 0.10; Rh(s) -2.64 1.12 0.09"}}, "notes": ["Whatever has over nine atoms other than H is in a wider cell than the rest. Each energy is taken against its own cell's clean slab."], "run_times": ["a search for a fragment's poses with the learned potential PET-MAD (142 atoms): 1,958 s on 16 vCPUs (AMD EPYC).", "a search for a step's saddles with the learned potential PET-MAD (142 atoms): 2,084 s on 16 vCPUs (AMD EPYC).", "rev-vdW-DF2 search for a saddle and its ends in our DFT code, with the learned potential PET-MAD choosing the steps, 2 runs (142 atoms): 2,317 to 3,890 s each on 16 vCPUs (AMD EPYC, Intel Xeon).", "rev-vdW-DF2 relaxation of a slab in our DFT code (125 atoms): 209 s on 16 vCPUs (Intel Xeon).", "a run of our DFT code that needed more memory, 2 runs (125 to 142 atoms): 368 to 912 s each on 16 vCPUs (Intel Xeon).", "rev-vdW-DF2 single point on a slab in our DFT code, with a search for lower electronic states, 2 runs (125 to 142 atoms): 409 to 1,073 s each on 32 vCPUs (AMD EPYC, Intel Xeon).", "r²SCAN+rVV10 single point on a slab in our DFT code, with a search for lower electronic states, 2 runs (125 to 142 atoms): 507 to 561 s each on 16 vCPUs (AMD EPYC, Intel Xeon).", "optB88-vdW single point on a slab in our DFT code, with a search for lower electronic states, 2 runs (125 to 142 atoms): 151 to 271 s each on 16 vCPUs (AMD EPYC, Intel Xeon).", "RPBE single point on a slab in our DFT code, with a search for lower electronic states, 2 runs (125 to 142 atoms): 173 to 285 s each on 16 vCPUs (AMD EPYC, Intel Xeon).", "rev-vdW-DF2 single point on a slab in our DFT code, with a search for lower electronic states (125 atoms): 210 s on 16 vCPUs (Intel Xeon).", "searches for saddles and their ends with a learned potential, and not DFT (142 atoms): 28 s on one shared H100.", "rev-vdW-DF2 force constants of an adsorbate by finite differences in our DFT code, 3 runs (142 atoms): 2,092 to 2,277 s each on 16 vCPUs (AMD EPYC, Intel Xeon)."]}